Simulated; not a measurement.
{"formula": "Ca6In3Al", "space_group": "P2_1/m", "property": "Bader charges", "method": {"name": "r²SCAN, with Bader's analysis of the density", "program": "our DFT code", "known_error": "In our tests on over 100 crystals, our DFT code's and VASP's mean charges of an element differed by 0.01 e in the median, and by about 0.3 e at most, in perchlorates, where our DFT code's match a calculation with all the electrons."}, "notes": ["Sites are numbered by element in the order of the structure's list, and are given only where an element's atoms differ by 0.05 e or more.", "A Bader charge is not an oxidation state: in a salt it's usually smaller, and in an alloy it also counts how the atoms share the space.", "Our own script averages the atoms' charges, and gives any maximum of the density on a bond between two like atoms of a non-metal or metalloid to those atoms.", "Electrons between the atoms, as in an electride, count as an atom's unless the density has a maximum there."], "values": {"mean_charges_e": {"Ca": 1.25, "In": -1.75, "Al": -2.22}, "charges_of_unlike_sites_e": {"Ca1": 1.27, "Ca2": 1.29, "Ca3": 1.19, "Ca4": 1.21, "Ca5": 1.27, "Ca6": 1.25, "In1": -1.34, "In2": -2.33, "In3": -1.58}, "mean_basin_volumes_Å3": {"Ca": 17.0, "In": 47.9, "Al": 50.3}}, "structure": {"cell": {"a": 9.435, "b": 5.481, "c": 12.213, "beta": 110.48}, "sites": [["Ca", "2e", 0.0242, 0.25, 0.4163], ["Ca", "2e", 0.2641, 0.25, 0.0013], ["Ca", "2e", 0.362, 0.25, 0.3328], ["Ca", "2e", 0.3937, 0.25, 0.627], ["Ca", "2e", 0.6503, 0.25, 0.1809], ["Ca", "2e", 0.8453, 0.25, 0.8336], ["In", "2e", 0.1066, 0.25, 0.7191], ["In", "2e", 0.7326, 0.25, 0.533], ["In", "2e", 0.9618, 0.25, 0.1262], ["Al", "2e", 0.5522, 0.25, 0.8928]], "relaxed_in": "r²SCAN", "starting_structure": "a calculated one from the Alexandria database"}, "ground_state": {"method": "r²SCAN", "program": "our DFT code", "energy_above_hull_meV_per_atom": 52, "magnetic_order": "none"}, "run_times": {"this_property": ["Our DFT code, r²SCAN single point with Bader charges (20 atoms, 144 k-points): 24 s on 16 vCPUs (AMD EPYC)."]}}